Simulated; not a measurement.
{"material": "NbB₂ on 6H-SiC(0001)", "family": "contacts to silicon carbide", "design": {"semiconductor": "6H-SiC", "face": "(0001)", "contact": "NbB2"}, "name": "NbB₂ on 6H-SiC(0001)", "semiconductor": "6H-SiC", "semiconductor_face": "(0001)", "contact": "NbB2", "contact_structure": "AlB₂ type", "contact_space_group": "P6/mmm", "spin": "none, so any magnetic order is left out", "terminating_element": null, "segregated_element": null, "method": "Periodic cells of alternating semiconductor and contact, each with two interfaces and its own orientation of the contact, which takes the strain. The learned potential PET-MAD chose each cell's endings and arrangement. Our DFT code then relaxed all but the semiconductor's middle in r²SCAN (PAW, 480 eV). A barrier joins r²SCAN's Fermi level to the bulk's HSE06 band edges through the electrostatic potential in that middle, with spin–orbit coupling in the valence edge. It is the named face's, and the interface energy is the mean of that face's and the opposite one's. The interface energy is against the bulk semiconductor and the strained contact, whose strain energy is the learned potential's, at the chemical potentials given, which are in the middle of any range that is left free, and against the pure element for any added atoms. That with no reservoir has each cell at the potentials that favour it least, of those that the two crystals allow. A relaxation has settled once its forces are under 0.12 eV/Å and the next step promises under 0.03 eV, or once they are under 0.35 eV/Å and two steps have gained under 0.03 eV.", "check_against_measurements": {"summary": "This method failed its comparison with measurements on such contacts. Against 8 published barriers of cleanly laid or reacted contacts on bare 6H-SiC, it was 0.39 eV off (root mean square), and 0.18 eV too high on average. Seven more, on oxygen-covered 3C-SiC, were 0.71 eV too low. Over all 15, the difference between two contacts was 0.51 eV off, which is worse than the 0.41 eV of predicting none, and had the right sign in only 12 of 23 pairs that differ by 0.2 eV or more. Most compounds, and interface energies, are unchecked. The calculated gaps are 0.11 to 0.14 eV under the measured ones in Hara's thesis (Kyoto University). So these values are this method's, and aren't known to be a real contact's.", "properties": {}}, "notes": ["with one cell, the barrier is that of the arrangement found, and another search could give a different one", "on this polar face the barrier is rough, as the potential's slope in the semiconductor's middle is followed in a straight line to the face", "every interface is clean and at 0 K; the search lets the outer 3 to 4 Å of each crystal mix, which for a reactive metal can take up most or all of the contact, as that may be only 11 Å thick", "the search is short and can miss the lowest arrangement, and the barriers have no image lowering or band bending", "the k-mesh is shifted to leave out the zone's centre, so states at a band's very edge aren't sampled; a negative barrier means that the Fermi level lies in the band, and its size is rough", "VASP supplied the band edges' small steps from the k-mesh to the true extrema, and the spin–orbit shift", "the search could add or remove outer atoms, so the element that meets the contact needn't be the one that usually ends this face"], "electron_barrier_eV": 0.05, "hole_barrier_eV": 2.86, "hse06_band_gap_eV": 2.91, "interface_energy_J_per_m2": 1.36, "interface_energy_with_no_reservoir_J_per_m2": 2.82, "values_are": "means over the cells", "cells_without_a_result": 0, "barrier_standard_error_eV": 0.27, "barrier_standard_error_is": "from the 0.27 eV by which such a contact's cells usually scatter", "chemical_potentials_against_the_elements_eV": {"Si": -0.36, "C": -0.36, "Nb": -1.13, "B": -0.57}, "cells": [{"contact_face": "(0001)", "contact_strains_percent": [-0.8, -0.8], "area_angstrom2": 24.6, "formula": "C27B24Nb15Si30", "electron_barrier_eV": 0.05, "hole_barrier_eV": 2.86, "interface_energy_J_per_m2": 1.36, "rough_electron_barrier_at_the_opposite_face_eV": 0.33, "k_mesh": [6, 6, 1], "largest_force_eV_per_angstrom": 0.117, "relaxation_settled": true, "thickest_mixed_layer_angstrom": 0.0, "contact_atoms": 39, "contact_atoms_over_3.6_angstrom_from_the_semiconductors": 30, "structure_from_the_learned_potential": {"lattice_angstrom": [[0.0, 5.329, 0.0], [-4.615, -2.664, 0.0], [1.537, 2.673, 39.943]], "species": ["B", "B", "B", "B", "B", "B", "Nb", "Nb", "Nb", "Si", "Si", "Si", "C", "C", "C", "Si", "Si", "Si", "C", "C", "C", "Si", "Si", "Si", "C", "C", "C", "Si", "Si", "Si", "C", "C", "C", "Si", "Si", "Si", "C", "C", "C", "Si", "Si", "Si", "C", "C", "C", "Si", "Si", "Si", "C", "C", "C", "Si", "Si", "Si", "C", "C", "C", "Si", "Si", "Si", "C", "C", "C", "Si", "Si", "Si", "Nb", "Nb", "Nb", "B", "B", "B", "B", "B", "B", "Nb", "Nb", "Nb", "B", "B", "B", "B", "B", "B", "Nb", "Nb", "Nb", "B", "B", "B", "B", "B", "B", "Nb", "Nb", "Nb"], "cartesian_positions_angstrom": [[-3.076, 1.769, -15.787], [-1.537, -0.896, -15.787], [-4.614, 0.879, -15.793], [-1.535, 0.882, -15.792], [-3.078, -1.782, -15.793], [-4.614, -0.896, -15.774], [-1.553, 2.667, -14.181], [-3.058, 0.003, -14.181], [-4.613, 2.64, -14.181], [-4.614, 0.77, -12.245], [-1.437, 0.944, -12.245], [-3.177, -1.72, -12.244], [-1.536, 0.888, -10.386], [-4.615, 0.885, -10.386], [-3.079, -1.776, -10.386], [-1.539, 4.44, -9.759], [-3.077, 1.775, -9.76], [-4.615, -0.889, -9.736], [-3.078, 1.776, -7.882], [-1.539, -0.889, -7.882], [-4.616, -0.889, -7.867], [-3.076, 0.0, -7.232], [-0.001, 5.326, -7.232], [-1.541, 2.665, -7.232], [-3.077, 0.0, -5.347], [-0.001, -0.001, -5.347], [-1.541, 2.665, -5.347], [-0.001, 1.776, -4.716], [-1.539, 4.441, -4.715], [-3.078, 1.776, -4.715], [0.0, 1.776, -2.831], [-1.538, 4.441, -2.831], [-3.077, 1.776, -2.831], [-1.538, 0.888, -2.204], [-3.077, -1.776, -2.204], [0.0, 3.553, -2.204], [-1.538, 0.888, -0.317], [-3.077, -1.776, -0.317], [0.0, 3.553, -0.317], [-3.077, 0.0, 0.314], [0.0, 0.0, 0.314], [-1.538, 2.664, 0.314], [-3.077, 0.0, 2.206], [0.0, 0.0, 2.206], [-1.538, 2.664, 2.206], [-1.538, 0.888, 2.831], [-3.077, -1.776, 2.831], [0.0, 3.553, 2.831], [-1.538, 0.889, 4.73], [-3.076, -1.776, 4.73], [0.001, 3.553, 4.73], [0.0, 1.776, 5.341], [-1.538, 4.441, 5.34], [-3.076, 1.777, 5.342], [-1.538, 4.442, 7.25], [-4.615, -0.886, 7.251], [-3.076, 1.778, 7.252], [-4.615, 2.666, 7.859], [-1.538, 2.666, 7.859], [-3.076, 0.002, 7.859], [-0.003, 5.331, 9.777], [-3.079, 0.002, 9.777], [-1.542, 2.666, 9.777], [-3.079, 1.778, 10.377], [-0.002, 1.778, 10.377], [-1.54, 4.442, 10.377], [-4.617, 2.666, 12.414], [-1.54, 2.666, 12.414], [-3.078, 0.002, 12.414], [-1.539, 0.89, 13.996], [-3.078, 3.554, 13.996], [-4.616, 0.89, 13.996], [-3.078, 1.777, 14.005], [-4.616, -0.887, 14.005], [-1.539, 4.442, 14.005], [-1.538, 2.666, 15.67], [-3.076, 0.001, 15.67], [-4.614, 2.666, 15.67], [-4.615, -0.887, 17.378], [-1.539, 4.442, 17.378], [-3.077, 1.777, 17.378], [-1.539, 0.889, 17.378], [-3.077, 3.554, 17.378], [-4.615, 0.889, 17.378], [-1.538, 2.666, 19.079], [-3.076, 0.002, 19.079], [-4.615, 2.666, 19.079], [-4.615, -0.887, 20.773], [-1.538, 4.442, 20.773], [-3.077, 1.777, 20.773], [-1.538, 0.889, 20.774], [-3.077, 3.554, 20.774], [-4.615, 0.889, 20.774], [-1.537, 2.666, 22.467], [-3.076, 0.002, 22.467], [-4.614, 2.666, 22.467]]}, "structure_relaxed_in_r2scan": {"lattice_angstrom": [[0.0, 5.329, 0.0], [-4.615, -2.664, 0.0], [1.545, 2.661, 39.849]], "species": ["B", "B", "B", "B", "B", "B", "Nb", "Nb", "Nb", "Si", "Si", "Si", "C", "C", "C", "Si", "Si", "Si", "C", "C", "C", "Si", "Si", "Si", "C", "C", "C", "Si", "Si", "Si", "C", "C", "C", "Si", "Si", "Si", "C", "C", "C", "Si", "Si", "Si", "C", "C", "C", "Si", "Si", "Si", "C", "C", "C", "Si", "Si", "Si", "C", "C", "C", "Si", "Si", "Si", "C", "C", "C", "Si", "Si", "Si", "Nb", "Nb", "Nb", "B", "B", "B", "B", "B", "B", "Nb", "Nb", "Nb", "B", "B", "B", "B", "B", "B", "Nb", "Nb", "Nb", "B", "B", "B", "B", "B", "B", "Nb", "Nb", "Nb"], "cartesian_positions_angstrom": [[-3.082, 1.779, -15.752], [-1.543, -0.885, -15.752], [-4.618, 0.89, -15.772], [-1.542, 0.89, -15.772], [-3.08, -1.774, -15.772], [-4.62, -0.885, -15.752], [-1.542, 2.667, -14.148], [-3.078, 0.002, -14.149], [-4.618, 2.665, -14.149], [-4.618, 0.88, -12.26], [-1.533, 0.894, -12.26], [-3.087, -1.77, -12.26], [-1.539, 0.887, -10.375], [-4.615, 0.892, -10.376], [-3.076, -1.777, -10.376], [-1.539, 4.441, -9.757], [-3.076, 1.776, -9.757], [-4.615, -0.887, -9.762], [-3.075, 1.776, -7.868], [-1.537, -0.886, -7.868], [-4.616, -0.888, -7.874], [-3.078, -0.001, -7.24], [0.002, 5.331, -7.24], [-1.538, 2.666, -7.24], [-3.076, -0.001, -5.346], [0.001, -0.001, -5.346], [-1.538, 2.664, -5.346], [0.0, 1.775, -4.72], [-1.538, 4.44, -4.72], [-3.076, 1.775, -4.72], [0.0, 1.776, -2.831], [-1.538, 4.441, -2.831], [-3.077, 1.776, -2.831], [-1.538, 0.888, -2.204], [-3.077, -1.776, -2.204], [0.0, 3.553, -2.204], [-1.538, 0.888, -0.317], [-3.077, -1.776, -0.317], [0.0, 3.553, -0.317], [-3.077, 0.0, 0.314], [0.0, 0.0, 0.314], [-1.538, 2.664, 0.314], [-3.077, 0.0, 2.206], [0.0, 0.0, 2.206], [-1.538, 2.664, 2.206], [-1.538, 0.888, 2.831], [-3.077, -1.776, 2.831], [0.0, 3.553, 2.831], [-1.538, 0.889, 4.719], [-3.077, -1.778, 4.719], [0.001, 3.552, 4.719], [0.0, 1.776, 5.351], [-1.538, 4.44, 5.347], [-3.076, 1.776, 5.353], [-1.536, 4.442, 7.237], [-4.612, -0.889, 7.241], [-3.072, 1.778, 7.243], [-4.613, 2.664, 7.873], [-1.534, 2.667, 7.873], [-3.074, 0.0, 7.873], [0.002, 5.328, 9.76], [-3.074, -0.001, 9.76], [-1.537, 2.663, 9.76], [-3.074, 1.775, 10.401], [0.003, 1.775, 10.401], [-1.535, 4.439, 10.401], [-4.613, 2.663, 12.484], [-1.536, 2.663, 12.484], [-3.074, -0.001, 12.484], [-1.538, 0.888, 14.056], [-3.077, 3.553, 14.057], [-4.615, 0.888, 14.056], [-3.077, 1.776, 14.051], [-4.615, -0.888, 14.051], [-1.538, 4.441, 14.051], [-1.538, 2.664, 15.726], [-3.076, 0.0, 15.726], [-4.614, 2.664, 15.726], [-4.616, -0.887, 17.401], [-1.54, 4.442, 17.401], [-3.078, 1.777, 17.401], [-1.538, 0.888, 17.395], [-3.076, 3.553, 17.395], [-4.615, 0.888, 17.395], [-1.539, 2.665, 19.078], [-3.077, 0.001, 19.078], [-4.616, 2.665, 19.077], [-4.614, -0.888, 20.741], [-1.537, 4.44, 20.741], [-3.076, 1.776, 20.741], [-1.538, 0.888, 20.747], [-3.076, 3.552, 20.747], [-4.614, 0.888, 20.747], [-1.537, 2.664, 22.395], [-3.076, -0.001, 22.395], [-4.614, 2.664, 22.395]]}}], "notes_on_the_results": {"notes": ["the search could add or remove atoms at the chemical potentials given, as if from a reservoir, and the interface energy includes what that gained; had the two crystals been their only source, with pure elements left over, the same cells would give 2.82 J/m², or less if those elements reacted in turn"]}, "run_times": ["structure search with the learned potential PET-MAD, 2 runs (96 to 210 atoms): 573 to 850 s each on 16 vCPUs (AMD EPYC).", "r²SCAN relaxation in our DFT code (96 atoms): 140 s on 16 vCPUs (AMD EPYC).", "r²SCAN single point in our DFT code (96 atoms): 166 s on 16 vCPUs (AMD EPYC)."]}